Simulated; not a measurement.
{"material": "amorphous SiO₂/largely crystalline HfO₂ with an oxide layer of 75% Mg and 25% Pr", "family": "dipole layers between amorphous silica and largely crystalline hafnia", "design": {"dopant": "Mg", "codopant": "Pr", "share": 25}, "added_cations_1e14_per_cm2": {"Mg": 5.44, "Pr": 1.81}, "method": "Learned potentials made this structure. NEP89 quenched the two films, and PET-MAD relaxed them, and then, with every mass set to 25 u, melted the middle of the stack at 5000 K, held it at 3200 K for 4.5 ps, cooled it to 1400 K in 9 ps and then to 100 K, and relaxed it. r²SCAN in our DFT code at 500 eV (PAW, Γ point, dipole correction) then relaxed it for up to 12 steps, towards 0.12 eV/Å. Atoms tagged 0 stayed where the potentials put them, and those tagged 2 moved as one body. The undoped stacks' and crystalline oxides' values were calculated beforehand in our DFT code, with the same PAW files. A threshold shift is the vacuum step of a blank, which is the same stack with a layer of HfO₂, less this stack's. The learned potential is poor for open 4f shells, so it melted La in place of Pr, and only the DFT relaxation tells the two apart. There Pr is trivalent, with its 4f electrons held in the core, so their levels are left out of the gap.", "check_against_measurements": "This method missed its check: for six elements, differences between mean shifts were 0.32 V off, where 0.25 was allowed and predicting no change gives 0.44. That supports a large change's direction, and not its size. The other quantities are unchecked. No measured shift was compared for Pr.", "limits": "There is no silicon channel, gate metal or fixed charge, and the layer was put at the interface by hand. The potentials have no explicit long-range electrostatics. PET-MAD's energies favour large dipoles more than r²SCAN's do, so it probably exaggerates differences between layers. The slab's free faces can set its gap. The melt's height is fixed by an assumed volume for each oxide, which the added thickness mostly repeats.", "note": "This is one small glass. Its step scatters from glass to glass by 0.6 to 1.2 V, depending on the layer, so only the mean of many is a prediction. A state's shares are as our DFT code divides it among the atoms, and another division would give other shares.", "caution": "Some of these results are doubtful; see the notes after them.", "zero_of_the_shifts": "The blank only adds HfO₂ to HfO₂, which should shift nothing, yet its vacuum step lies 0.26 ± 0.05 V from that of the stack with no layer, for an unknown cause. So the zero of these shifts is unsure by about that much, and those from the blank were mostly more negative than the measured ones.", "threshold_shift_of_all_cells_V": {"mean": -0.412, "standard_error": 0.072, "cells": 128, "mean_from_the_stack_with_no_layer": -0.147}, "r2SCAN": {"vacuum_step_hafnia_less_silica_eV": -0.79, "slab_gap_eV": 4.05, "highest_filled_state_shares": {"O": 0.95, "Si": 0.0, "Hf": 0.03, "Mg": 0.01, "Pr": 0.0}, "lowest_empty_state_shares": {"O": 0.4, "Si": 0.0, "Hf": 0.6, "Mg": 0.0, "Pr": 0.0}, "threshold_shift_V": -0.5, "largest_force_left_eV_per_angstrom": 0.056, "dopants": {"Mg": {"effective_coordination_number": 4.11, "oxygen_bond_angstrom": 2.015, "share_of_its_oxygens_on_Si": 0.33, "share_of_its_oxygens_on_Hf": 0.67}, "Pr": {"effective_coordination_number": 5.48, "oxygen_bond_angstrom": 2.431, "share_of_its_oxygens_on_Si": 0.2, "share_of_its_oxygens_on_Hf": 0.8}}, "Si_O_Si_bridges": 44, "oxygens_on_one_Si": 8, "O_O_bonds": 0}, "structure_from_the_learned_potentials": {"cell_angstrom": [10.5, 10.5, 28.0], "elements": "O Si O Si O O O Si Si Si Si O O O O O O O Si O O O O O O O O Si Si O O O Si Si Si Si O O O O O Si O Si Si O O Si O O O Si Si Si O O Si O O O O O O O O O O Si Si O O Si O O O Hf Hf O O O O Hf Hf O O Hf O O O Hf Hf O Hf O O O O O O Hf Hf Hf O Hf Hf O O O O O O O O O Hf Hf Hf O O O O Hf Hf O O O Hf O O Hf O Hf Hf O Hf O O O O Hf O O O O O Mg Mg Mg Pr Mg Mg O O O Mg O O O O O Pr", "tags": "00011100100010000111001100100010110000110000111000011111110011111011111012211122112222122111112111222211121111111112222122222211112121212212222211111111111111111", "positions_angstrom": [[5.39, 8.342, 5.639], [2.246, 3.444, 5.723], [2.34, 6.485, 7.707], [3.951, 7.875, 10.89], [8.713, 3.546, 10.567], [7.027, 6.506, 12.618], [1.194, 2.421, 5.005], [0.856, 8.887, 6.221], [7.379, 3.999, 9.784], [4.861, 2.137, 6.337], [2.404, 6.354, 6.078], [0.125, 1.775, 7.33], [9.701, 9.57, 10.024], [1.341, 10.381, 5.784], [5.27, 7.155, 7.954], [6.27, 3.005, 6.349], [5.158, 4.375, 8.198], [0.973, 9.116, 11.705], [2.257, 2.374, 10.765], [5.252, 8.477, 10.214], [3.773, 2.955, 5.43], [7.704, 4.504, 8.233], [9.298, 7.75, 11.96], [2.802, 1.485, 12.006], [3.962, 6.274, 5.709], [1.108, 8.76, 7.819], [2.776, 7.719, 9.81], [6.443, 4.4, 7.202], [5.823, 9.786, 6.252], [7.312, 9.922, 5.664], [7.52, 0.301, 10.391], [1.628, 7.661, 5.483], [5.833, 5.612, 11.894], [2.464, 1.191, 13.653], [0.986, 2.712, 8.31], [5.941, 8.342, 8.81], [6.418, 5.698, 6.21], [5.719, 9.681, 7.881], [3.937, 1.736, 14.176], [3.599, 8.986, 11.995], [4.353, 1.982, 7.888], [0.433, 1.247, 5.827], [5.031, 0.62, 5.779], [8.786, 10.09, 6.216], [10.329, 8.375, 10.842], [6.949, 9.147, 12.288], [10.256, 5.384, 11.568], [1.553, 7.498, 8.72], [9.752, 8.802, 5.953], [9.444, 0.815, 5.364], [1.853, 4.984, 5.388], [2.182, 8.871, 12.752], [10.274, 4.111, 10.619], [7.858, 7.938, 12.782], [8.837, 0.327, 12.858], [1.09, 1.8, 14.178], [7.438, 0.228, 12.068], [6.296, 1.193, 12.746], [0.121, 3.906, 8.957], [8.699, 10.322, 7.832], [7.533, 8.379, 9.126], [6.574, 5.216, 10.513], [3.732, 3.078, 10.317], [0.318, 7.251, 9.748], [1.719, 1.728, 9.393], [2.088, 3.343, 7.322], [3.307, 7.472, 15.527], [8.293, 9.834, 9.317], [4.804, 3.027, 9.047], [6.25, 2.772, 9.799], [3.357, 4.585, 15.421], [5.295, 6.881, 6.353], [0.934, 3.788, 19.385], [7.773, 0.433, 22.991], [7.445, 9.183, 21.177], [10.485, 5.631, 18.898], [2.049, 2.081, 18.549], [1.184, 9.284, 17.275], [10.214, 0.438, 22.94], [4.916, 9.189, 20.981], [5.392, 6.51, 14.662], [7.325, 5.757, 18.368], [1.082, 3.933, 21.466], [2.522, 3.932, 22.993], [4.963, 7.437, 22.939], [8.918, 5.683, 22.566], [6.119, 4.123, 19.376], [7.773, 3.933, 22.995], [2.195, 2.183, 21.178], [5.354, 2.204, 18.644], [7.382, 0.034, 17.559], [5.357, 1.869, 16.644], [3.476, 5.964, 14.13], [7.667, 0.543, 15.602], [2.523, 0.432, 22.992], [3.602, 7.161, 18.083], [8.837, 4.376, 18.762], [8.837, 0.252, 19.062], [7.445, 2.184, 21.179], [3.667, 5.682, 22.567], [3.668, 9.181, 22.566], [6.332, 3.934, 21.467], [9.047, 6.928, 18.306], [1.778, 7.486, 16.822], [10.334, 9.364, 18.756], [2.195, 9.183, 21.178], [2.297, 2.293, 16.66], [10.377, 2.175, 17.416], [5.426, 5.408, 17.37], [0.953, 0.486, 19.377], [2.199, 10.067, 13.842], [5.742, 9.154, 17.23], [1.046, 5.624, 17.218], [3.62, 3.592, 18.729], [9.23, 2.305, 18.945], [1.081, 0.433, 21.467], [8.919, 2.183, 22.568], [10.214, 3.938, 22.936], [10.168, 2.19, 20.982], [7.282, 6.646, 16.504], [7.773, 7.433, 22.992], [1.082, 7.433, 21.464], [8.918, 9.183, 22.567], [2.522, 7.431, 22.99], [10.166, 9.192, 20.98], [10.166, 5.692, 20.981], [5.19, 7.297, 16.558], [9.217, 5.244, 14.552], [9.025, 9.335, 17.042], [0.042, 6.225, 13.489], [2.195, 5.682, 21.178], [4.331, 5.438, 18.998], [6.332, 7.433, 21.466], [6.122, 0.384, 19.313], [6.332, 0.432, 21.466], [8.313, 7.949, 14.312], [7.445, 5.682, 21.18], [10.214, 7.438, 22.937], [0.895, 7.488, 19.311], [3.668, 2.182, 22.568], [4.917, 2.189, 20.984], [4.963, 3.937, 22.939], [4.963, 0.434, 22.938], [4.916, 5.692, 20.983], [4.436, 6.5, 11.68], [7.333, 5.999, 14.645], [9.026, 7.518, 16.256], [4.603, 9.629, 18.958], [9.758, 10.439, 14.895], [3.92, 2.856, 15.893], [4.854, 2.462, 12.373], [2.012, 7.342, 13.192], [0.331, 7.481, 15.311], [5.265, 4.38, 12.76], [5.968, 1.118, 14.86], [1.015, 3.24, 11.294], [1.506, 5.015, 13.801], [3.667, 0.912, 18.763], [6.179, 7.066, 19.324], [7.453, 2.1, 18.059], [0.79, 3.712, 15.655]]}, "structure_after_r2SCAN": {"cell_angstrom": [10.5, 10.5, 28.0], "elements": "O Si O Si O O O Si Si Si Si O O O O O O O Si O O O O O O O O Si Si O O O Si Si Si Si O O O O O Si O Si Si O O Si O O O Si Si Si O O Si O O O O O O O O O O Si Si O O Si O O O Hf Hf O O O O Hf Hf O O Hf O O O Hf Hf O Hf O O O O O O Hf Hf Hf O Hf Hf O O O O O O O O O Hf Hf Hf O O O O Hf Hf O O O Hf O O Hf O Hf Hf O Hf O O O O Hf O O O O O Mg Mg Mg Pr Mg Mg O O O Mg O O O O O Pr", "tags": "00011100100010000111001100100010110000110000111000011111110011111011111012211122112222122111112111222211121111111112222122222211112121212212222211111111111111111", "positions_angstrom": [[5.39, 8.342, 5.639], [2.246, 3.444, 5.723], [2.34, 6.485, 7.707], [3.961, 7.816, 10.852], [8.716, 3.392, 10.519], [6.95, 6.366, 12.526], [1.194, 2.421, 5.005], [0.856, 8.887, 6.221], [7.396, 3.892, 9.747], [4.861, 2.137, 6.337], [2.404, 6.354, 6.078], [0.125, 1.775, 7.33], [9.751, 9.495, 9.967], [1.341, 10.381, 5.784], [5.27, 7.155, 7.954], [6.27, 3.005, 6.349], [5.158, 4.375, 8.198], [0.955, 8.942, 11.697], [2.25, 2.274, 10.729], [5.249, 8.494, 10.216], [3.773, 2.955, 5.43], [7.704, 4.504, 8.233], [9.212, 7.627, 11.81], [2.766, 1.299, 11.915], [3.962, 6.274, 5.709], [1.108, 8.76, 7.819], [2.774, 7.764, 9.78], [6.443, 4.4, 7.202], [5.823, 9.786, 6.252], [7.312, 9.922, 5.664], [7.549, 0.187, 10.437], [1.628, 7.661, 5.483], [5.756, 5.477, 11.81], [2.415, 0.968, 13.554], [0.986, 2.712, 8.31], [5.941, 8.342, 8.81], [6.418, 5.698, 6.21], [5.719, 9.681, 7.881], [3.878, 1.484, 14.098], [3.589, 8.799, 12.061], [4.353, 1.982, 7.888], [0.433, 1.247, 5.827], [5.031, 0.62, 5.779], [8.786, 10.09, 6.216], [10.306, 8.266, 10.799], [6.969, 9.03, 12.383], [10.186, 5.286, 11.516], [1.553, 7.498, 8.72], [9.752, 8.802, 5.953], [9.444, 0.815, 5.364], [1.853, 4.984, 5.388], [2.14, 8.645, 12.753], [10.258, 4.005, 10.601], [7.85, 7.747, 12.726], [8.876, 0.244, 12.883], [1.048, 1.618, 14.026], [7.484, 0.104, 12.119], [6.3, 1.056, 12.743], [0.121, 3.906, 8.957], [8.699, 10.322, 7.832], [7.538, 8.345, 9.089], [6.567, 5.075, 10.48], [3.726, 2.999, 10.302], [0.322, 7.155, 9.705], [1.714, 1.678, 9.339], [2.088, 3.343, 7.322], [3.264, 7.061, 15.479], [8.322, 9.786, 9.315], [4.809, 3.011, 9.044], [6.268, 2.673, 9.715], [3.238, 4.227, 15.299], [5.295, 6.881, 6.353], [0.796, 3.167, 19.158], [7.723, -0.108, 22.804], [7.395, 8.642, 20.99], [10.429, 5.092, 18.726], [2.163, 1.574, 18.471], [1.196, 8.84, 17.181], [10.164, -0.104, 22.753], [4.866, 8.648, 20.794], [5.336, 6.145, 14.51], [7.301, 5.217, 18.137], [1.033, 3.391, 21.279], [2.472, 3.39, 22.806], [4.913, 6.896, 22.752], [8.869, 5.142, 22.379], [6.115, 3.621, 19.186], [7.723, 3.391, 22.808], [2.146, 1.641, 20.991], [5.395, 1.703, 18.504], [7.347, -0.515, 17.429], [5.267, 1.545, 16.52], [3.381, 5.62, 14.024], [7.51, 0.069, 15.522], [2.473, -0.11, 22.805], [3.621, 6.704, 18.004], [8.826, 3.827, 18.429], [8.816, -0.243, 18.926], [7.395, 1.643, 20.992], [3.618, 5.141, 22.38], [3.618, 8.64, 22.379], [6.283, 3.393, 21.28], [9.012, 6.402, 18.138], [1.778, 7.012, 16.828], [10.3, 8.875, 18.595], [2.145, 8.642, 20.991], [2.133, 1.898, 16.593], [9.962, 1.539, 16.788], [5.39, 4.894, 17.159], [0.858, 0.084, 19.158], [2.133, 9.86, 13.828], [5.718, 8.661, 17.085], [1.13, 5.085, 17.166], [3.625, 3.093, 18.605], [9.28, 1.749, 18.617], [1.032, -0.108, 21.28], [8.869, 1.642, 22.381], [10.164, 3.397, 22.749], [10.118, 1.649, 20.795], [7.245, 6.204, 16.33], [7.724, 6.891, 22.805], [1.033, 6.892, 21.277], [8.868, 8.641, 22.38], [2.473, 6.89, 22.803], [10.117, 8.651, 20.794], [10.116, 5.15, 20.794], [5.167, 6.828, 16.419], [9.188, 4.845, 14.451], [9.029, 8.873, 16.903], [-0.025, 5.981, 13.47], [2.145, 5.14, 20.991], [4.341, 4.952, 18.822], [6.282, 6.892, 21.279], [6.103, -0.166, 19.152], [6.282, -0.109, 21.279], [8.43, 7.532, 14.198], [7.396, 5.141, 20.993], [10.164, 6.897, 22.75], [0.865, 6.97, 19.108], [3.618, 1.641, 22.381], [4.868, 1.647, 20.797], [4.913, 3.396, 22.752], [4.914, -0.107, 22.751], [4.866, 5.15, 20.796], [4.407, 6.369, 11.491], [7.306, 5.629, 14.465], [9.004, 7.086, 16.123], [4.586, 9.077, 18.789], [9.77, 10.405, 15.013], [3.788, 2.529, 15.881], [4.831, 2.281, 12.376], [1.951, 7.114, 13.158], [0.348, 6.931, 15.348], [5.142, 4.234, 12.639], [5.892, 0.798, 14.785], [1.013, 3.145, 11.259], [1.433, 4.738, 13.658], [3.696, 0.365, 18.584], [6.14, 6.496, 19.126], [7.41, 1.566, 17.933], [0.696, 3.427, 15.495]]}, "notes_on_the_results": {"known_limit": "Where our DFT code holds a lanthanide's 4f shell in the core, it uses pslibrary's PAW files with an added f projector. That projector was set by agreement with VASP, so a repeat in VASP isn't wholly independent. "}, "run_times": ["melt and quench of 2 cells with the learned potential PET-MAD, 64 runs (161 atoms): 2,188 to 4,863 s each on 4 vCPUs (AMD EPYC, Intel Xeon).", "r²SCAN relaxation in our DFT code, 128 runs (161 atoms): 121 to 919 s each on 16 vCPUs (AMD EPYC, Intel Xeon).", "HSE06 single point in our DFT code, 4 runs (161 atoms): 596 to 662 s each on 16 vCPUs (AMD EPYC)."]}